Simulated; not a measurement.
{"reaction": "AlMe3(OH2) → AlMe3 + H2O", "what": "Loss of OH2 from aquatrimethylaluminium as a neutral molecule, in the gas", "ligands": {"Me": "methyl", "OH2": "aqua"}, "about": "Each species is calculated as one uncharged molecule in vacuum, in its lowest form found, whatever its form in a real solid, liquid or vapour. Molecules are chosen to fill series, and some have never been made.", "series": ["Loss of OH2 from MMe3(OH2) as a neutral molecule, in the gas", "Loss of L from AlMe3L as a neutral molecule, in the gas", "Loss of OH2 from Al(OH2)Z3 as a neutral molecule, in the gas"], "method": {"program": "The DFT code, in Gaussian basis sets, with all electrons and scalar relativity (X2C).", "structures": "Shapes, conformers and spins were searched with the learned potential OrbMol-v2. The lowest few of each spin were then relaxed in PBE0-D3(BJ), which also gave the harmonic vibrations. That used x2c-TZVPPall on C and H, and the energies' basis on other atoms.", "energies": "Single points on those structures, each with a search for lower electronic states, in x2c-TZVPPall (quadruple zeta from K on) with added diffuse functions, and with no counterpoise correction. Open shells are unrestricted, and so is a singlet where that lowers it. Each species has the spin that is lowest in ωB97M-V, which is the main method. ωB97M(2) is a double hybrid.", "CCSD(T)": "On restricted Hartree–Fock orbitals, in x2c-TZVPPall, plus MP2's change on going to x2c-QZVPPall with added diffuse functions. Hf to Hg instead have cc-pwCVTZ-PP and cc-pwCVQZ-PP, with core potentials. The valence is correlated, with any shells just under it, and the rest is frozen. It isn't extrapolated to a complete basis.", "thermal_terms": "An ideal gas at 1 bar, of rigid rotors with PBE0-D3(BJ)'s unscaled harmonic vibrations. The entropy of modes under about 100 cm⁻¹ is damped by Grimme's formula. Only one conformer counts, so entropies and free energies of floppy molecules are rough. All the methods share these terms, and the spin–orbit shift.", "charges_and_bond_orders": "Intrinsic charges and spin populations come from the DFT code's own form of intrinsic atomic orbitals, and bond orders are Wiberg–Mayer indices in similar orbitals.", "spin_orbit_coupling": "Only degenerate radicals' first-order lowering is counted, from their PBE0 orbitals, or for a free atom from the DFT code's built-in PBE atom."}, "check_against_measurements": "On 25 measured binding enthalpies of neutral ligands (mostly CO on transition metals, and amines and ethers on group 13), ωB97M-V is off by a mean of 13 kJ/mol (12%), and misses the marks that were set beforehand. Its changes between like molecules are 52% off, and 23 of the 27 clear ones have the right sign. The other methods' mean errors are PBE0-D3(BJ) 14% (a miss), r²SCAN-D4 17% (a miss), ωB97M(2) 27% (a miss), CCSD(T) 9.9% on 18. CCSD(T)'s leaves out 2 cases with a free Cu atom or opposed spins, withheld by a rule made after this check showed that such values can be far off.", "check_of_the_search": "Of 139 random reactions that were searched again, with 2.5 times the effort and other random starts, 0 of 263 species and 2 of 32 saddles came out over 4 kJ/mol lower. The largest fall in a barrier was 41 kJ/mol (13%). The reaction enthalpies moved by a mean of 0.1 kJ/mol (0.04%). That leaves out 1 whose repeat hadn't ended.", "products_less_reactants": {"enthalpy_at_298_K_kJ_per_mol": {"ωB97M-V": 65.3, "PBE0-D3(BJ)": 64.0, "r²SCAN-D4": 68.5, "ωB97M(2)": 63.9, "CCSD(T)": 65.3}, "agreement": "The 5 values agree on its sign. They span 5 kJ/mol, or 7% of ωB97M-V's.", "its_parts_kJ_per_mol": {"ωB97M-V electronic energy": 72.1, "spin–orbit shift": 0.0, "PBE0-D3(BJ) zero-point energy": -10.2, "heating to 298 K": 3.4}, "PBE0-D3(BJ)_entropy_at_298_K_J_per_mol_K": 132, "ωB97M-V_Gibbs_energy_at_1_bar_kJ_per_mol": {"298 K": 26, "500 K": 0, "700 K": -24}, "D3(BJ)_dispersion's_part_of_PBE0's_value_kJ_per_mol": 6.8}, "the_broken_bond_in_PBE0-D3(BJ)": {"ligand": "OH2", "distances_Å": {"Al–O": 2.061}, "bond_order": 0.31, "relaxed_force_constant_N_per_m": 69, "ligand's_intrinsic_charge_e": 0.18, "ligand's_Bader_charge_e": 0.0, "electronic_energy_to_part_the_unrelaxed_fragments_kJ_per_mol": 84, "their_relaxation_afterwards_kJ_per_mol": {"the rest": -13, "the ligand": 0}}, "ceilings_on_the_rate": {"method": "A rough ceiling, as no path was searched: the equilibrium constant, times the rate at which the two products would rejoin if every collision of hard spheres 5 Å across did so, and at most kT/h. A barrier to rejoining, a change of spin or the need to line up makes the real rate lower, perhaps by powers of ten. It's the forward rate alone, in the high-pressure limit, so a small molecule at a reactor's pressure can be far slower, and a surface far faster. The rates aren't checked against measurements, and an error of 10 kJ/mol changes one 8-fold at 300 °C. The methods share their entropies, whose error can be tenfold too, and isn't in the spread.", "200 °C": {"log10_of_the_rate_per_s": {"ωB97M-V": 9.6, "PBE0-D3(BJ)": 9.7, "r²SCAN-D4": 9.2, "ωB97M(2)": 9.7, "CCSD(T)": 9.6}, "spread_across_methods_in_powers_of_ten": 0.5, "in_ωB97M-V": {"set_by": "the products' parting", "ΔH_kJ_per_mol": 63, "log10_of_the_prefactor_of_exp(−ΔH/RT)_per_s": 16.6}}, "300 °C": {"log10_of_the_rate_per_s": {"ωB97M-V": 10.7, "PBE0-D3(BJ)": 10.9, "r²SCAN-D4": 10.4, "ωB97M(2)": 10.9, "CCSD(T)": 10.7}, "spread_across_methods_in_powers_of_ten": 0.4, "in_ωB97M-V": {"set_by": "the products' parting", "ΔH_kJ_per_mol": 62, "log10_of_the_prefactor_of_exp(−ΔH/RT)_per_s": 16.4}}, "400 °C": {"log10_of_the_rate_per_s": {"ωB97M-V": 11.5, "PBE0-D3(BJ)": 11.6, "r²SCAN-D4": 11.3, "ωB97M(2)": 11.6, "CCSD(T)": 11.5}, "spread_across_methods_in_powers_of_ten": 0.4, "in_ωB97M-V": {"set_by": "the products' parting", "ΔH_kJ_per_mol": 61, "log10_of_the_prefactor_of_exp(−ΔH/RT)_per_s": 16.2}}}, "species": [{"species": "AlMe3(OH2)", "name": "aquatrimethylaluminium", "formula": "C3H11AlO", "spin": "singlet", "starts_relaxed": {"by the learned potential": 40, "by DFT, until clearly higher": 2}, "in_PBE0-D3(BJ)": {"bonds_to_the_centre": [{"ligand": "Me", "count": 1, "distances_Å": {"Al–C": 1.966}, "bond_order": 0.79, "relaxed_force_constant_N_per_m": 220, "ligand's_intrinsic_charge_e": -0.43}, {"ligand": "Me", "count": 2, "distances_Å": {"Al–C": 1.978}, "bond_order": 0.78, "relaxed_force_constant_N_per_m": 208, "ligand's_intrinsic_charge_e": -0.44}, {"ligand": "OH2", "count": 1, "distances_Å": {"Al–O": 2.061}, "bond_order": 0.31, "relaxed_force_constant_N_per_m": 69, "ligand's_intrinsic_charge_e": 0.18}], "angles_degrees": {"C–Al–C": [118], "C–Al–O": [96, 102]}, "centre's_charge_e": {"intrinsic": 1.12, "Bader": 2.35}, "dipole_moment_D": 3.9, "highest_filled_level_eV": -6.91, "orbital_gap_eV": 5.93, "zero_point_energy_kJ_per_mol": 344.1, "entropy_at_298_K_J_per_mol_K": 412, "strongest_harmonic_infrared_bands_[cm⁻¹,km/mol]": [[435, 270], [743, 172], [752, 178], [1216, 110], [3919, 123]], "atoms_Å": "Al 0.000 0.000 0.000; C 1.456 -0.988 -0.878; H 1.606 -1.966 -0.409; H 1.252 -1.176 -1.937; H 2.413 -0.462 -0.818; C -1.859 -0.548 -0.393; H -2.610 0.159 -0.024; H -2.086 -1.507 0.084; H -2.042 -0.697 -1.464; C 0.367 0.829 1.758; H 1.312 1.384 1.778; H -0.424 1.509 2.093; H 0.455 0.062 2.535; O -0.047 1.761 -1.070; H 0.082 2.510 -0.481; H -0.904 1.877 -1.491"}}, {"species": "AlMe3", "name": "trimethylaluminium (TMA)", "formula": "C3H9Al", "spin": "singlet", "starts_relaxed": {"by the learned potential": 16, "by DFT, until clearly higher": 1}, "in_PBE0-D3(BJ)": {"bonds_to_the_centre": [{"ligand": "Me", "count": 3, "distances_Å": {"Al–C": 1.957}, "bond_order": 0.82, "relaxed_force_constant_N_per_m": 226, "ligand's_intrinsic_charge_e": -0.39}], "angles_degrees": {"C–Al–C": [119, 120, 121]}, "centre's_charge_e": {"intrinsic": 1.19, "Bader": 2.3}, "dipole_moment_D": 0.01, "highest_filled_level_eV": -7.54, "orbital_gap_eV": 7.11, "zero_point_energy_kJ_per_mol": 277.2, "entropy_at_298_K_J_per_mol_K": 356, "strongest_harmonic_infrared_bands_[cm⁻¹,km/mol]": [[710, 88], [755, 318], [1215, 91], [3097, 34], [3124, 45]], "atoms_Å": "Al 0.000 0.000 0.000; C -1.890 -0.506 -0.038; H -2.042 -1.444 0.507; H -2.235 -0.693 -1.060; H -2.550 0.240 0.410; C 0.627 1.535 1.042; H -0.177 2.063 1.559; H 1.144 2.259 0.404; H 1.358 1.224 1.796; C 1.309 -1.064 -0.994; H 1.976 -1.596 -0.306; H 0.851 -1.812 -1.645; H 1.955 -0.432 -1.612"}}, {"species": "H2O", "name": "water", "formula": "H2O", "smiles": "O", "spin": "singlet"}], "run_times": ["search over shapes, conformers and spins, with the learned potential OrbMol-v2, 3 runs (3 to 16 atoms): 13 to 135 s each on 4 vCPUs (AMD EPYC).", "PBE0-D3(BJ) relaxations and vibrations, in the DFT code, 3 runs (3 to 16 atoms): 7 to 131 s each on 4 vCPUs (AMD EPYC).", "single points in four functionals, with PBE0's charges and bond orders, in the DFT code, 3 runs (3 to 16 atoms): 13 to 103 s each on 4 vCPUs (AMD EPYC).", "CCSD(T) in a triple-zeta basis, and MP2 in a quadruple-zeta one, in the DFT code, 2 runs (13 to 16 atoms): 12 to 44 s each on 16 vCPUs (AMD EPYC).", "CCSD(T) in a triple-zeta basis, and MP2 in a quadruple-zeta one, in the DFT code (3 atoms): 3 s on 4 vCPUs (AMD EPYC).", "PBE0-D3(BJ) single points of the two unrelaxed fragments, in the DFT code (13 atoms): 8 s on 4 vCPUs (AMD EPYC)."]}